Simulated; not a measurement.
{"formula": "NaCeBr4", "space_group": "C2/m", "property": "magnetic ordering temperature, exchange couplings and magnons", "method": {"name": "r²SCAN+rVV10 fit to collinear orders' energies, with a classical Monte Carlo", "program": "The DFT code and UppASD 6.0.2", "known_error": "Our tests had too few crystals with such spins to give its error."}, "notes": ["These values belong to the calculated collinear order, which may well not be the real one, and another order would have others.", "The couplings are from the energies of collinear orders, with the relaxed crystal held. 16 runs were made, in cells of up to 24 atoms. The k-meshes have 16 to 36 points.", "The Curie–Weiss temperature is much rougher than an ordering temperature, and can have the wrong sign where couplings compete.", "With the same couplings, quantum spins S would have mean-field and Curie–Weiss temperatures (S + 1)/S times as large as these classical ones.", "The remaining notes are on the crystal's structure and ground state.", "r²SCAN leaves the 4f electron of trivalent Ce at the Fermi level, which can make an insulator a metal. A partly filled 4f shell has several states in r²SCAN, and a calculation can end in one that is up to 0.1 eV per atom above the lowest.", "r²SCAN+rVV10 can choose the wrong magnetic order, or give one to a crystal that really has none."], "caution": "Some of these results are doubtful; see the notes after them.", "values": {"curie_temperature_K": null}, "structure": {"cell": {"a": 12.645, "b": 4.398, "c": 7.384, "beta": 101.06}, "sites": [["Na", "2a", 0, 0, 0], ["Ce", "2d", 0, 0.5, 0.5], ["Br", "4i", 0.1292, 0, 0.3854], ["Br", "4i", 0.378, 0, 0.1322]], "relaxed_in": "r²SCAN+rVV10", "starting_structure": "a calculated one from the Alexandria database"}, "ground_state": {"method": "r²SCAN+rVV10", "program": "dft", "energy_above_hull_meV_per_atom": 68, "magnetic_order": "ferromagnetic", "kind_of_order_is_decided_in_this_method": false}, "notes_on_the_results": {"notes": ["Those differ slightly, which adds to the error of any difference between the runs, and can by itself fail a check.", "The fit is too poor for any of the figures below to be given as a value. Such a misfit comes from couplings of more than two spins, from orbitals that are filled differently in different orders, or from longer couplings than could be fitted.", "They are fitted to E = −Σ J e·e over pairs of unit vectors, so a positive J favours parallel spins. There are 5 couplings, out to 8.8 Å, which take in those of longer bonds. Of the couplings, 4 are too small to tell from none, and taken as none. The fit misses the energies by 40 meV per spin, where those energies span 180 meV per spin. The spins are Ce 1.0 μB, by the orders' net moments. Spin–orbit coupling is left out, and the functional describes the f moments of Ce badly, so what follows may be far from the truth.", "The chief couplings in meV, each with the first atom's number of such neighbours: Ce–Ce +12.0 (4 at 6.69 Å).", "All of one atom's couplings add up to: Ce +48.0 meV.", "In the model this order is stable against every small turn, so no spiral, canting or other order lies lower.", "In a classical Monte Carlo (UppASD) it orders at 78 K, against 186 K in mean field. In one direction its order has next to no stiffness, since its layers or chains are hardly coupled or since couplings cancel, and a lone layer or chain of such spins never quite orders. So the Monte Carlo's figure is only an estimate: the temperature at which the order spreads across the finite sample that was simulated, or across one of its layers. Whether and where the real crystal orders would depend on its anisotropy and on quantum fluctuations, which are left out. The Curie–Weiss temperature is +186 K for these classical spins.", "Magnons, by UppASD's linear spin-wave theory without anisotropy: their band is 192 meV wide, and some spins twist almost freely, at least in one direction, so no stiffness is given for the long waves.", "The remaining notes are on the crystal's structure and ground state.", "The magnetic order is undecided, since the lowest states are too close to rank with confidence.", "The magnetic order is in doubt, since the runs that ranked the orders may have filled the orbitals differently.", "Beside the open 4f shell of trivalent Ce, the gap in r²SCAN+rVV10 usually opens at the 4f levels, and one of this size was typically a third of HSE06's in our tests."]}, "run_times": {"this_property": ["r²SCAN+rVV10 single point, 4 runs (12 atoms, 36 k-points, spin-polarised): 30 to 88 s each on 16 vCPUs, summing to 3.6 min.", "r²SCAN+rVV10 single point, 2 runs (12 atoms, 24 k-points, spin-polarised): 86 s to 1.8 min each on 4 vCPUs (Intel Xeon).", "r²SCAN+rVV10 single point, 10 runs (spin-polarised): from 8 s (12 atoms, 32 k-points) to 32 s (24 atoms, 18 k-points) on 16 vCPUs, summing to 3.2 min.", "UppASD, classical Heisenberg Monte Carlo temperature scan with the model's ground state and spin waves (1 spin and 2 couplings per cell, supercells of some thousands of spins): 21 s on 16 vCPUs (AMD EPYC).", "Together these used 2.1 vCPU-hours."]}}